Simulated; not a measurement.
{"formula": "Nb4MoIr5", "space_group": "P4/mmm", "property": "Bader charges", "method": {"name": "r²SCAN, with Bader's analysis of the density", "program": "our DFT code", "known_error": "In our tests on over 100 crystals, our DFT code's and VASP's mean charges of an element differed by 0.01 e in the median, and by about 0.3 e at most, in perchlorates, where our DFT code's match a calculation with all the electrons."}, "notes": ["Sites are numbered by element in the order of the structure's list, and are given only where an element's atoms differ by 0.05 e or more.", "A Bader charge is not an oxidation state: in a salt it's usually smaller, and in an alloy it also counts how the atoms share the space.", "Our own script averages the atoms' charges, and gives any maximum of the density on a bond between two like atoms of a non-metal or metalloid to those atoms.", "Electrons between the atoms, as in an electride, count as an atom's unless the density has a maximum there.", "The values leave out spin–orbit coupling."], "values": {"mean_charges_e": {"Nb": 1.2, "Mo": 0.91, "Ir": -1.14}, "charges_of_unlike_sites_e": {"Ir1": -1.2, "Ir2": -1.04, "Ir3": -1.22}, "mean_basin_volumes_Å3": {"Nb": 12.7, "Mo": 12.7, "Ir": 18.5}}, "structure": {"cell": {"a": 2.835, "c": 19.425}, "sites": [["Nb", "2g", 0, 0, 0.1991], ["Nb", "2g", 0, 0, 0.3995], ["Mo", "1a", 0, 0, 0], ["Ir", "1d", 0.5, 0.5, 0.5], ["Ir", "2h", 0.5, 0.5, 0.0958], ["Ir", "2h", 0.5, 0.5, 0.2993]], "relaxed_in": "r²SCAN", "starting_structure": "a calculated one from the Alexandria database"}, "ground_state": {"method": "r²SCAN", "program": "our DFT code", "energy_above_hull_meV_per_atom": 24, "magnetic_order": "none"}, "run_times": {"this_property": ["Our DFT code, r²SCAN single point with Bader charges (10 atoms, 576 k-points): 29 s on 4 vCPUs (AMD EPYC)."]}}